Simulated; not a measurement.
{"formula": "KCa7Si3O12F3", "space_group": "P31c", "property": "refractive index and optical absorption", "method": {"name": "r²SCAN by independent particles, moved to HSE06's gap, without excitons, local fields, phonons or spin–orbit coupling", "program": "dft", "known_error": "In our tests on 54 crystals with direct gaps over 1.2 eV, it missed the refractive index measured below the gap by 3% on average, while Abbe numbers were about a quarter too high, and absorption near the edge was often only half the measured."}, "notes": ["The onsets share the error of HSE06's gap. In our tests on 19 crystals other than halides to which it gave over 6 eV, HSE06 missed the measured gap, mostly an edge of absorption, by 0.65 eV on average, and was usually too narrow.", "The remaining notes are on the crystal's structure and ground state.", "The gap in r²SCAN is typically 20 to 30% too narrow, by our tests."], "structure": {"cell": {"a": 10.794, "c": 6.606}, "sites": [["K", "2b", "1/3", "2/3", -0.0007], ["Ca", "2a", 0, 0, 0.036], ["Ca", "6c", 0.0616, 0.5179, 0.6381], ["Ca", "6c", 0.1754, 0.8046, 0.316], ["Si", "6c", 0.1529, 0.8158, 0.8391], ["O", "6c", 0.0321, 0.8587, 0.7796], ["O", "6c", 0.0557, 0.3419, 0.9635], ["O", "6c", 0.0738, 0.6704, 0.9761], ["O", "6c", 0.2173, 0.7699, 0.6475], ["F", "6c", 0.1524, 0.5638, 0.3077]], "relaxed_in": "r²SCAN", "starting_structure": "a measured one from the Crystallography Open Database"}, "values": {"refractive_index_at_long_wavelengths": 1.67, "electronic_permittivity": 2.77, "refractive_index_at_589_nm": 1.68, "birefringence_at_long_wavelengths": 0.004, "birefringence_at_589_nm": 0.005, "abbe_number": 64, "onset_of_direct_absorption_at_1_per_μm_eV": 7.06, "onset_above_band_gap_eV": 0.48, "onset_of_direct_absorption_at_10_per_μm_eV": 7.72, "direct_absorption_at_589_nm_per_μm": 0, "efficiency_of_an_ideal_solar_cell_0.5_μm_thick_by_direct_absorption_percent": 0.0}, "ground_state": {"method": "r²SCAN", "program": "dft", "energy_above_hull_meV_per_atom": 0, "magnetic_order": "none"}, "notes_on_the_results": {"notes": ["Every transition is moved up by 1.06 eV, which makes the least direct gap 6.62 eV, as in HSE06. The band gap in HSE06 is 6.58 eV, and without phonons nothing is absorbed between the two.", "The transition across r²SCAN's least direct gap, at Γ, is weak: its Kane energy 2|p|²/m is 0.04 eV, as a mean over polarisations (0.06 across c and 0.00 along c). That is summed over the 3 transitions within about 0.03 eV of the lowest. The first transition at that point whose mean Kane energy is 1 eV or more lies 0.64 eV higher.", "Direct absorption that is under 1 per μm, but can still matter in a thick piece, begins at the least direct gap of 6.62 eV.", "Some polarisation reaches 1 per μm at 7.03 eV, and at 7.18 eV all of them do, a spread of 0.15 eV. By axis, it is first reached at 7.03 eV across c and 7.18 eV along c.", "Up to 14 eV, the mean ε₂, smoothed by 0.1 eV, has a peak of 3.5 at 10.2 eV."]}, "run_times": {"this_property": ["HSE06 single point with band energies (52 atoms, 12 k-points, bands at 3 k-points): 1.8 min on 16 vCPUs (AMD EPYC).", "r²SCAN single point with independent-particle optics (52 atoms, 45 k-points, 410 bands, k·p interpolation between the k-points): 1.9 min on 16 vCPUs (AMD EPYC).", "r²SCAN single point with independent-particle optics (52 atoms, 45 k-points, 1 k-point for the optics, 172 empty bands): 47 s on 16 vCPUs (AMD EPYC).", "Together these used 71 vCPU-minutes."]}}